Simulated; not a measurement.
{"formula": "Nb3N2", "space_group": "R-3c", "property": "electric field gradients and quadrupole couplings", "method": {"name": "r²SCAN", "program": "dft", "known_error": "In our tests on 74 crystals, 83 quadrupole couplings of various elements lay typically 10% from the measured ones, and within 25% four times in five, though small ones can be far off."}, "notes": ["The gradients are for atoms at rest. Vzz is the tensor's principal value of largest size. A coupling is the size of eQVzz/h, for the isotope's tabulated quadrupole moment Q (Stone, IAEA, INDC(NDS)-0833, 2021)."], "caution": "Some of these results are doubtful; see the notes after them.", "values": {"sites": {"Nb": {"Vzz_1e21_V_per_m2": 4.91, "asymmetry": 0.54, "Vzz_axis": "at 84° to its shortest bond (to N)", "isotope": "93Nb", "quadrupole_coupling_size_MHz": 38.0, "highest_NQR_line_MHz": 6.18}, "N": {"Vzz_1e21_V_per_m2": -0.14, "asymmetry": 0.0, "isotope": "14N", "quadrupole_coupling_size_MHz": 0.07, "highest_NQR_line_MHz": 0.053}}}, "structure": {"cell": {"a": 5.259, "c": 15.57}, "sites": [["Nb", "18e", 0.3263, 0, 0.25], ["N", "12c", 0, 0, 0.1605]], "relaxed_in": "r²SCAN", "starting_structure": "a calculated one from the Alexandria database"}, "ground_state": {"method": "r²SCAN", "program": "dft", "energy_above_hull_meV_per_atom": 34, "magnetic_order": "none"}, "notes_on_the_results": {"notes": ["By Löwdin's projections, Nb's d orbitals hold 4.07 electrons, and dxy + dx²−y² − (dxz + dyz)/2 − dz² is −0.16, with z along the axis of Vzz. These counts move charge from anions to cations, so they compare only between sites with like neighbours, and to about 0.03 electron. A positive imbalance makes Vzz more positive, but uneven p orbitals, which aren't counted, often outweigh it.", "At N, a coarser mesh of k-points may change the gradient by up to a quarter, or by 0.04 × 10²¹ V/m² where it is small."]}, "run_times": {"this_property": ["r²SCAN single point with electric field gradients, 2 runs (10 atoms): 6 s (1,600 k-points) and 10 s (3,584 k-points) on 16 vCPUs (AMD EPYC).", "r²SCAN single point (10 atoms, 800 k-points): 20 s on 4 vCPUs (Intel Xeon).", "Together these used 5.6 vCPU-minutes."]}}